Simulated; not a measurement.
{"material": "amorphous SiO₂/largely crystalline HfO₂ with an oxide layer of 75% Ti and 25% Ce", "family": "dipole layers between amorphous silica and largely crystalline hafnia", "design": {"dopant": "Ti", "codopant": "Ce", "share": 25}, "added_cations_1e14_per_cm2": {"Ce": 1.81, "Ti": 5.44}, "method": "Learned potentials made this structure. NEP89 quenched the two films, and PET-MAD relaxed them, and then, with every mass set to 25 u, melted the middle of the stack at 5000 K, held it at 3200 K for 4.5 ps, cooled it to 1400 K in 9 ps and then to 100 K, and relaxed it. r²SCAN at 500 eV (PAW, Γ point, dipole correction) then relaxed it for up to 12 steps, towards 0.12 eV/Å. Atoms tagged 0 stayed where the potentials put them, and those tagged 2 moved as one body. The undoped stacks' and crystalline oxides' values were calculated beforehand in the DFT code, with the same PAW files. A threshold shift is the vacuum step of a blank, which is the same stack with a layer of HfO₂, less this stack's.", "check_against_measurements": "This method missed its check: for six elements, differences between mean shifts were 0.32 V off, where 0.25 was allowed and predicting no change gives 0.44. That supports a large change's direction, and not its size. The other quantities are unchecked. No measured shift was compared for Ce. Measured with Ti alone, in other stacks: about +0.25 V for 1 nm of its oxide (Maeng et al., Applied Physics Letters 96, 082905, 2010).", "limits": "There is no silicon channel, gate metal or fixed charge, and the layer was put at the interface by hand. The potentials have no explicit long-range electrostatics. PET-MAD's energies favour large dipoles more than r²SCAN's do, so it probably exaggerates differences between layers. The slab's free faces can set its gap. The melt's height is fixed by an assumed volume for each oxide, which the added thickness mostly repeats.", "note": "This is one small glass. Its step scatters from glass to glass by 0.6 to 1.2 V, depending on the layer, so only the mean of many is a prediction. A state's shares are as the DFT code divides it among the atoms, and another division would give other shares.", "zero_of_the_shifts": "The blank only adds HfO₂ to HfO₂, which should shift nothing, yet its vacuum step lies 0.26 ± 0.05 V from that of the stack with no layer, for an unknown cause. So the zero of these shifts is unsure by about that much, and those from the blank were mostly more negative than the measured ones.", "threshold_shift_of_all_cells_V": {"mean": -0.278, "standard_error": 0.061, "cells": 122, "mean_from_the_stack_with_no_layer": -0.015}, "r2SCAN": {"vacuum_step_hafnia_less_silica_eV": -0.644, "slab_gap_eV": 0.953, "highest_filled_state_shares": {"Si": 0.02, "O": 0.93, "Hf": 0.02, "Ti": 0.03, "Ce": 0.0}, "lowest_empty_state_shares": {"Si": 0.0, "O": 0.04, "Hf": 0.0, "Ti": 0.0, "Ce": 0.95}, "threshold_shift_V": -1.438, "largest_force_left_eV_per_angstrom": 0.094, "dopants": {"Ce": {"effective_coordination_number": 4.32, "oxygen_bond_angstrom": 2.186, "share_of_its_oxygens_on_Si": 0.44, "share_of_its_oxygens_on_Hf": 0.44}, "Ti": {"effective_coordination_number": 4.57, "oxygen_bond_angstrom": 1.898, "share_of_its_oxygens_on_Si": 0.17, "share_of_its_oxygens_on_Hf": 0.78}}, "Si_O_Si_bridges": 40, "oxygens_on_one_Si": 16, "O_O_bonds": 0}, "structure_from_the_learned_potentials": {"cell_angstrom": [10.5, 10.5, 29.0], "elements": "Si Si Si O O Si O Si O O O O O Si O Si O Si O O O Si O O Si O O O O O Si Si Si O Si Si O Si O O O O Si O Si O O O O O Si Si O O O Si Si O O O Si O O Si O O O O O O O O Hf O O O Hf O O O O O O O O O O O Hf Hf O O O O Hf O Hf Hf Hf Hf Hf O O O O Hf O Hf O Hf Hf O O O O Hf O O Hf O Hf Hf Hf O O Hf Hf O Hf Hf O O O O Hf O O O O O O O O O Ti O O O O O Ti O O O O Ce O O Ti O Ti Ce Ti O O O Ti O", "tags": "100000100111101010100010000011111100110000011010001111111110111101101000122212212212222111111221112121211212122211211122211221112212212111221221111111111111111111111111", "positions_angstrom": [[3.672, 4.79, 11.032], [4.351, 6.326, 8.777], [2.448, 8.462, 7.928], [2.838, 4.144, 6.088], [7.627, 9.33, 5.23], [5.653, 1.527, 7.677], [4.821, 1.001, 8.978], [7.677, 0.293, 5.925], [6.146, 0.677, 6.358], [0.662, 7.445, 13.896], [5.018, 2.885, 18.375], [0.126, 4.15, 12.785], [4.328, 10.088, 14.568], [7.079, 5.138, 6.03], [8.035, 10.368, 12.091], [1.261, 4.443, 6.338], [2.189, 1.871, 8.594], [0.442, 7.311, 6.279], [5.809, 7.512, 15.858], [1.574, 8.473, 6.545], [0.241, 3.421, 5.537], [9.214, 2.897, 5.853], [5.239, 4.362, 11.217], [8.537, 1.519, 5.194], [8.112, 7.9, 5.86], [5.745, 7.101, 8.618], [7.882, 7.853, 7.481], [10.353, 6.924, 7.73], [0.384, 3.102, 10.231], [0.103, 10.392, 11.149], [0.146, 7.422, 9.245], [9.164, 0.655, 11.209], [9.118, 6.731, 10.847], [0.028, 6.105, 10.249], [7.291, 6.694, 8.47], [4.309, 4.074, 6.766], [3.213, 6.69, 18.434], [8.034, 10.368, 13.736], [3.362, 9.729, 8.276], [4.557, 2.524, 7.079], [8.149, 4.062, 5.469], [8.451, 0.153, 7.342], [8.473, 1.536, 8.211], [9.425, 8.17, 10.075], [3.23, 0.662, 9.104], [7.405, 5.312, 7.622], [1.459, 8.326, 9.223], [3.285, 7.091, 7.842], [7.002, 2.208, 8.281], [9.685, 7.836, 5.426], [3.697, 8.063, 19.189], [1.865, 8.522, 14.012], [7.759, 6.307, 9.986], [3.024, 4.934, 12.482], [7.948, 6.255, 15.054], [1.577, 0.25, 11.713], [7.346, 1.758, 15.975], [8.805, 1.03, 9.691], [2.752, 0.282, 10.595], [4.376, 4.826, 8.201], [0.256, 2.849, 11.856], [7.153, 9.085, 14.331], [1.448, 1.787, 12.292], [1.559, 3.331, 9.14], [0.984, 4.418, 7.957], [7.411, 1.194, 14.424], [7.858, 1.325, 20.064], [9.368, 2.627, 7.451], [4.249, 4.687, 16.195], [7.318, 6.586, 5.296], [1.026, 5.926, 5.7], [5.529, 4.662, 5.841], [4.707, 0.781, 18.211], [3.847, 6.41, 21.984], [6.334, 1.164, 23.743], [3.847, 9.91, 21.985], [6.558, 3.011, 19.71], [6.376, 6.411, 21.786], [1.129, 6.406, 21.807], [5.238, 4.726, 20.157], [6.333, 4.662, 23.74], [3.534, 1.157, 23.804], [8.841, 1.205, 16.618], [8.774, 8.158, 23.806], [1.088, 4.657, 23.763], [6.334, 8.167, 23.736], [9.103, 2.904, 21.991], [6.058, 9.736, 18.515], [1.562, 10.07, 19.64], [3.487, 4.281, 14.324], [8.145, 6.569, 18.085], [1.645, 4.626, 15.058], [7.809, 4.78, 19.947], [6.376, 9.917, 21.782], [2.386, 6.408, 23.386], [7.759, 8.131, 19.958], [4.014, 4.654, 18.338], [9.263, 4.779, 18.428], [10.221, 1.155, 22.286], [10.362, 10.293, 16.048], [7.627, 9.909, 23.371], [2.417, 8.176, 20.22], [1.13, 9.909, 21.805], [9.356, 2.048, 12.018], [2.325, 3.576, 17.75], [2.385, 2.906, 23.386], [6.168, 1.083, 16.814], [10.218, 4.655, 22.289], [10.435, 8.197, 20.113], [7.626, 6.408, 23.373], [2.385, 9.908, 23.387], [9.103, 9.906, 21.989], [0.557, 10.015, 17.954], [2.633, 1.279, 19.526], [6.378, 2.907, 21.783], [1.482, 2.922, 19.667], [8.088, 2.987, 18.33], [5.397, 1.131, 20.154], [7.626, 2.905, 23.372], [3.534, 8.158, 23.803], [4.965, 4.66, 22.267], [6.221, 5.136, 15.922], [6.65, 6.38, 19.619], [1.131, 2.902, 21.804], [3.849, 2.909, 21.987], [1.409, 6.375, 19.736], [0.929, 3.265, 16.389], [5.831, 5.617, 17.888], [4.964, 8.162, 22.265], [4.966, 1.16, 22.266], [2.567, 4.664, 19.928], [1.09, 8.159, 23.763], [8.772, 4.655, 23.804], [0.097, 6.495, 18.259], [10.219, 8.158, 22.288], [5.468, 5.056, 14.011], [0.06, 1.16, 20.123], [3.31, 1.049, 16.76], [1.09, 1.159, 23.763], [8.776, 1.154, 23.805], [0.009, 4.655, 20.09], [9.104, 6.407, 21.994], [3.533, 4.659, 23.801], [0.968, 1.478, 15.518], [7.086, 10.006, 19.868], [0.017, 2.788, 18.225], [7.099, 3.379, 15.857], [1.653, 9.527, 15.287], [3.459, 9.507, 18.501], [5.05, 7.826, 20.041], [9.137, 1.368, 18.716], [9.841, 4.516, 16.333], [8.683, 6.386, 12.334], [3.251, 7.691, 14.24], [2.006, 9.612, 12.783], [10.183, 5.609, 14.25], [5.528, 7.727, 12.743], [9.083, 8.594, 16.621], [7.622, 7.912, 15.692], [3.405, 2.355, 14.352], [2.918, 0.758, 15.136], [6.285, 5.939, 12.215], [4.931, 8.431, 14.371], [2.771, 3.922, 10.03], [3.883, 6.286, 10.326], [9.527, 10.094, 14.246], [9.234, 8.119, 18.67], [8.689, 10.005, 18.773]]}, "structure_after_r2SCAN": {"cell_angstrom": [10.5, 10.5, 29.0], "elements": "Si Si Si O O Si O Si O O O O O Si O Si O Si O O O Si O O Si O O O O O Si Si Si O Si Si O Si O O O O Si O Si O O O O O Si Si O O O Si Si O O O Si O O Si O O O O O O O O Hf O O O Hf O O O O O O O O O O O Hf Hf O O O O Hf O Hf Hf Hf Hf Hf O O O O Hf O Hf O Hf Hf O O O O Hf O O Hf O Hf Hf Hf O O Hf Hf O Hf Hf O O O O Hf O O O O O O O O O Ti O O O O O Ti O O O O Ce O O Ti O Ti Ce Ti O O O Ti O", "tags": "100000100111101010100010000011111100110000011010001111111110111101101000122212212212222111111221112121211212122211211122211221112212212111221221111111111111111111111111", "positions_angstrom": [[3.716, 4.826, 11.029], [4.351, 6.326, 8.777], [2.448, 8.462, 7.928], [2.838, 4.144, 6.088], [7.627, 9.33, 5.23], [5.653, 1.527, 7.677], [4.838, 0.988, 8.974], [7.677, 0.293, 5.925], [6.146, 0.677, 6.358], [0.818, 7.568, 13.989], [5.24, 3.133, 18.382], [0.222, 4.208, 12.78], [4.511, 10.236, 14.541], [7.079, 5.138, 6.03], [8.108, 10.439, 12.114], [1.261, 4.443, 6.338], [2.224, 1.903, 8.587], [0.442, 7.311, 6.279], [5.986, 7.671, 15.852], [1.574, 8.473, 6.545], [0.241, 3.421, 5.537], [9.214, 2.897, 5.853], [5.292, 4.415, 11.169], [8.537, 1.519, 5.194], [8.112, 7.9, 5.86], [5.745, 7.101, 8.618], [7.882, 7.853, 7.481], [10.353, 6.924, 7.73], [0.424, 3.118, 10.237], [0.155, 10.444, 11.142], [0.158, 7.423, 9.244], [9.219, 0.713, 11.21], [9.145, 6.743, 10.848], [0.044, 6.107, 10.249], [7.291, 6.694, 8.47], [4.309, 4.074, 6.766], [3.455, 6.949, 18.401], [8.196, 10.521, 13.754], [3.362, 9.729, 8.276], [4.557, 2.524, 7.079], [8.149, 4.062, 5.469], [8.451, 0.153, 7.342], [8.473, 1.536, 8.211], [9.445, 8.182, 10.076], [3.245, 0.672, 9.091], [7.405, 5.312, 7.622], [1.47, 8.322, 9.224], [3.285, 7.091, 7.842], [7.002, 2.208, 8.281], [9.685, 7.836, 5.426], [3.936, 8.321, 19.161], [2.033, 8.644, 14.05], [7.785, 6.321, 9.978], [3.148, 5.06, 12.495], [8.18, 6.468, 15.124], [1.627, 0.294, 11.719], [7.58, 1.993, 15.936], [8.835, 1.057, 9.69], [2.783, 0.32, 10.584], [4.376, 4.826, 8.201], [0.322, 2.893, 11.869], [7.342, 9.245, 14.391], [1.506, 1.825, 12.309], [1.588, 3.352, 9.146], [0.984, 4.418, 7.957], [7.586, 1.371, 14.405], [8.128, 1.588, 20.047], [9.368, 2.627, 7.451], [4.466, 4.897, 16.173], [7.318, 6.586, 5.296], [1.026, 5.926, 5.7], [5.529, 4.662, 5.841], [4.943, 1.034, 18.192], [4.125, 6.681, 21.958], [6.612, 1.434, 23.717], [4.125, 10.18, 21.96], [6.813, 3.266, 19.684], [6.655, 6.681, 21.76], [1.408, 6.677, 21.781], [5.502, 4.998, 20.126], [6.611, 4.932, 23.714], [3.813, 1.427, 23.778], [9.076, 1.466, 16.573], [9.052, 8.429, 23.78], [1.367, 4.927, 23.737], [6.612, 8.437, 23.71], [9.382, 3.174, 21.966], [6.303, 9.996, 18.483], [1.801, 10.332, 19.618], [3.68, 4.456, 14.334], [8.36, 6.839, 18.036], [1.823, 4.782, 15.024], [8.076, 5.05, 19.92], [6.654, 10.188, 21.756], [2.664, 6.678, 23.361], [8.014, 8.385, 19.943], [4.25, 4.893, 18.317], [9.5, 5.032, 18.431], [10.499, 1.426, 22.26], [10.573, 10.524, 16.022], [7.905, 10.179, 23.345], [2.676, 8.432, 20.206], [1.409, 10.179, 21.78], [9.41, 2.111, 12.016], [2.557, 3.809, 17.724], [2.664, 3.176, 23.36], [6.394, 1.369, 16.798], [10.496, 4.926, 22.263], [10.71, 8.495, 20.061], [7.905, 6.678, 23.347], [2.664, 10.178, 23.361], [9.381, 10.177, 21.964], [0.798, 10.406, 17.916], [2.892, 1.539, 19.522], [6.656, 3.177, 21.758], [1.736, 3.18, 19.659], [8.315, 3.24, 18.289], [5.683, 1.38, 20.12], [7.904, 3.175, 23.347], [3.812, 8.428, 23.777], [5.243, 4.93, 22.241], [6.433, 5.346, 15.896], [6.887, 6.635, 19.593], [1.409, 3.172, 21.778], [4.127, 3.179, 21.962], [1.664, 6.632, 19.709], [1.154, 3.443, 16.402], [6.099, 5.806, 17.851], [5.242, 8.432, 22.239], [5.244, 1.43, 22.24], [2.826, 4.919, 19.906], [1.368, 8.429, 23.738], [9.051, 4.925, 23.778], [0.317, 6.745, 18.246], [10.498, 8.428, 22.263], [5.654, 5.25, 13.966], [0.32, 1.427, 20.104], [3.554, 1.268, 16.72], [1.368, 1.43, 23.738], [9.054, 1.425, 23.779], [0.274, 4.919, 20.067], [9.382, 6.678, 21.968], [3.811, 4.93, 23.776], [1.206, 1.683, 15.49], [7.333, 10.282, 19.844], [0.242, 3.058, 18.223], [7.368, 3.614, 15.762], [1.853, 9.708, 15.28], [3.69, 9.768, 18.482], [5.299, 8.078, 19.994], [9.397, 1.616, 18.692], [10.065, 4.729, 16.302], [8.71, 6.437, 12.338], [3.427, 7.818, 14.258], [2.1, 9.651, 12.755], [10.334, 5.709, 14.274], [5.685, 7.898, 12.725], [9.303, 8.844, 16.624], [7.821, 8.105, 15.775], [3.631, 2.54, 14.309], [3.134, 0.95, 15.112], [6.294, 6.066, 12.114], [5.114, 8.578, 14.374], [2.784, 3.962, 10.055], [3.902, 6.324, 10.325], [9.713, 10.298, 14.22], [9.456, 8.369, 18.66], [8.934, 10.264, 18.746]]}, "run_times": ["melt and quench of 2 cells with the learned potential PET-MAD, 64 runs (168 atoms): 2,931 to 5,860 s each on 4 vCPUs (AMD EPYC).", "r²SCAN relaxation, 128 runs (168 atoms): 215 to 11,271 s each on 16 vCPUs (AMD EPYC, Intel Xeon).", "HSE06 single point, 4 runs (168 atoms): 455 to 694 s each on 16 vCPUs (AMD EPYC)."]}